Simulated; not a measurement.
{"formula": "Sr3LaBi3", "space_group": "P2_13", "property": "band gap under pressure", "method": {"name": "r²SCAN+rVV10, from cells of slightly less and more volume with the shape and atoms relaxed, at 0 K", "program": "dft", "known_error": "In our tests of r²SCAN on nine mostly stiff crystals without moments, the gap's dE/d ln V was on average 1.0 eV from the measured one and its dE/dP 7 meV per GPa, though a soft crystal's error per GPa can be many times that."}, "notes": ["The remaining notes are on the crystal's structure and ground state.", "The ground state's band edges weren't searched for again with spin–orbit coupling, so its gap with that may be too wide. The ground state's two gaps alone don't show whether spin–orbit coupling has inverted the bands.", "Without spin–orbit coupling, the gap in r²SCAN+rVV10 of a compound of Pb, Bi or Po can be far wider than the real one, as it is in PbTe and Bi₂Te₃.", "With spin–orbit coupling a gap in r²SCAN+rVV10 is usually too narrow, unless the bands are inverted, so it needn't be nearer the real one than the gap without."], "caution": "Some of these results are doubtful; see the notes after them.", "values": {"gap_slope_with_pressure_meV_per_GPa": -38.3, "gap_slope_with_log_volume_eV": 1.43, "least_direct_gap_slope_with_log_volume_eV": 1.61, "hydrostatic_bulk_modulus_GPa": 37.5}, "structure": {"cell": {"a": 10.04}, "sites": [["Sr", "4a", 0.0709, 0.0709, 0.0709], ["Sr", "4a", 0.574, 0.574, 0.574], ["Sr", "4a", 0.8174, 0.8174, 0.8174], ["La", "4a", 0.3187, 0.3187, 0.3187], ["Bi", "12b", 0.0054, 0.25, 0.3801]], "relaxed_in": "r²SCAN+rVV10", "starting_structure": "a guess, made by putting other elements into another crystal's structure, and relaxing or resizing it with learned potentials"}, "ground_state": {"method": "r²SCAN+rVV10", "program": "dft", "energy_above_hull_meV_per_atom": 0, "band_gap_eV": 0.96, "band_gap_with_spin_orbit_eV": 0.49, "magnetic_order": "none"}, "notes_on_the_results": {"notes": ["With 2% less and more volume (steps of 0.02 in ln V), and the shape and atoms relaxed, the pressure changes by +0.78 and −0.72 GPa, which is a bulk modulus of 37.5 GPa.", "The r²SCAN+rVV10 gap changes by −33 meV when squeezed and by +25 meV when stretched, so dE/d ln V is 1.43 eV and dE/dP is −38.3 meV per GPa.", "The least direct gap changes by −33 meV when squeezed and by +32 meV when stretched, so its dE/d ln V is 1.61 eV and its dE/dP is −42.8 meV per GPa.", "Spin–orbit coupling may invert the bands, and these values, which leave it out, could then be far off."]}, "run_times": {"this_property": ["r²SCAN+rVV10 relaxation in a fixed cell, 3 runs (28 atoms, 54 k-points): from 31 s (1 step) to 53 s (4 steps) on 16 vCPUs (AMD EPYC), summing to 2.2 min.", "r²SCAN+rVV10 single point with band energies, 3 runs (28 atoms): from 29 s (32 k-points, bands at 24 k-points) to 51 s (3×3×3 k-mesh, bands at 25 k-points) on 16 vCPUs (AMD EPYC), summing to 1.9 min.", "Together these used 66 vCPU-minutes."]}}